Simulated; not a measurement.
{"formula": "CaScPt2Zn", "space_group": "I-4m2", "property": "optical response and colour of a metal", "method": {"name": "r²SCAN", "program": "dft", "known_error": "In our tests on 21 metals, its reflectance near 633 nm missed the measured one by 4 percentage points in the median, but by 19 to 28 in copper, TiN and AuAl₂, and in an earlier test by 38 in VN."}, "notes": ["The spectrum is that of independent particles, without local fields or spin–orbit coupling. The free electrons' damping isn't calculated, but taken as 0.1 eV. The transitions between bands are smeared by 0.1 eV, and their lifetimes, which would smooth peaks and dips, are left out.", "A reflectance is a flat surface's at normal incidence, and the colour is that of its mirror reflection in daylight. They and ε are means over polarisations. The film is free-standing and has that mean ε, and the sunlight is AM1.5G. The sphere is far smaller than the wavelength, and a value for a range is a mean over photon energy. The dip is the lowest clear local minimum from 390 to 750 nm, and its place is only rough.", "The lowest plasmon is taken as the first energy at which ε₁ rises through zero with an ε₂ under 2, or under 5 if that zero is sharp. The strongest peak of energy loss can lie far higher. Over 8 eV ε₁ often grazes zero, so the plasmon can be many eV wide, and another zero could have counted. Its energy hasn't been tested against measurement."], "values": {"unscreened_plasma_energy_of_free_electrons_eV": 4.11, "least_unscreened_plasma_energy_over_polarisations_eV": 3.78, "polarisation_of_plasmon_and_onset": "along c", "lowest_plasmon_eV": 11.37, "interband_onset_eV": null, "reflectance_percent": {"450 nm": 41, "550 nm": 40, "633 nm": 41, "650 nm": 44}, "permittivity_at_633_nm": {"ε1": 0.55, "ε2": 10}, "dip_in_reflectance": {"wavelength_nm": 580, "reflectance_percent": 37}, "interband_ε2": {"0.5 eV": 56, "0.75 eV": 30, "1 eV": 23, "1.25 eV": 17, "1.5 eV": 14, "2 eV": 9.8, "3 eV": 10, "5 eV": 7.4}, "colour_CIELAB": {"L*": 70, "a*": -2, "b*": -1, "C*": 2}, "sunlight_absorbed_by_an_opaque_piece_percent": 47, "daylight_through_a_10_nm_film_percent": 37, "width_of_hyperbolic_range_eV": 0.0, "absorption_of_a_small_sphere_in_water_um2_per_um3": {"400 to 700 nm": 19, "700 to 1350 nm": 8.5}, "mean_interband_ε2_from_800_to_2500_nm": 25}, "structure": {"cell": {"a": 4.099, "c": 11.986}, "sites": [["Ca", "2a", 0, 0, 0], ["Sc", "2c", 0, 0.5, 0.25], ["Pt", "4e", 0, 0, 0.3901], ["Zn", "2d", 0, 0.5, 0.75]], "relaxed_in": "r²SCAN", "starting_structure": "a calculated one from the Alexandria database"}, "ground_state": {"method": "r²SCAN", "program": "dft", "energy_above_hull_meV_per_atom": 68, "magnetic_order": "none"}, "notes_on_the_results": {"notes": ["The free electrons' plasma energy is 4.11 eV (3.8 across c and 4.7 along c). The plasmon is given for light polarised along c, where the crystal conducts best. That polarisation's ε₁ first rises through zero at 1.76 eV, but with an ε₂ of 11 that is too damped to count as a plasmon. The lowest zero that is sharp, or has little loss, is the plasmon at 11.37 eV.", "Up to 8 eV, the mean ε₂ of the transitions between bands has local peaks of 13 at 2.5 eV, 13 at 3.6 eV and 4.2 at 7.2 eV. For light polarised along c, the ε₂ of the transitions between bands is already over 1 at 0.3 eV, the lowest energy that is looked at, so no onset is given. A clear window, in which it stays under 1 just above the plasmon, is looked for only where the plasmon lies under 5 eV.", "At 633 nm, depending on the polarisation, it reflects 40% across c and 44% along c, a contrast of 4 points.", "Between 0.5 and 5 eV, a small sphere of it in water absorbs with its most prominent peak at 1.93 eV, where its cross-section for each volume is 19 μm² per μm³ and ε is −0.65 + 8.9i for the polarisation that absorbs most. By 5 eV that cross-section has risen further, to 65. The sphere's plasmon needs ε₁ near −3.5 and a small ε₂.", "From 3.49 eV to 4.56 eV, ε₁ is negative for one polarisation and positive for another, and that is the widest of several such stretches. But to count as hyperbolic it has to be larger in size than ε₂ in both, and no such range is 0.05 eV wide. Within that stretch it comes nearest at 3.60 eV, where ε is 2.2 + 10i across c and −4.7 + 19i along c."]}, "run_times": {"this_property": ["r²SCAN single point with independent-particle optics (5 atoms, 576 k-points, 86 bands, k·p interpolation between the k-points): 80 s on 4 vCPUs (Intel Xeon)."]}}